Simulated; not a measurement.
{"formula": "Sc4Pt3", "space_group": "R-3m", "property": "Bader charges", "method": {"name": "r²SCAN, with Bader's analysis of the density", "program": "our DFT code", "known_error": "In our tests on over 100 crystals, our DFT code's and VASP's mean charges of an element differed by 0.01 e in the median, and by about 0.3 e at most, in perchlorates, where our DFT code's match a calculation with all the electrons."}, "notes": ["Sites are numbered by element in the order of the structure's list, and are given only where an element's atoms differ by 0.05 e or more.", "A Bader charge is not an oxidation state: in a salt it's usually smaller, and in an alloy it also counts how the atoms share the space.", "Our own script averages the atoms' charges, and gives any maximum of the density on a bond between two like atoms of a non-metal or metalloid to those atoms.", "Electrons between the atoms, as in an electride, count as an atom's unless the density has a maximum there.", "The values leave out spin–orbit coupling."], "values": {"mean_charges_e": {"Sc": 1.63, "Pt": -2.17}, "charges_of_unlike_sites_e": {"Pt1": -1.77, "Pt2": -2.37}, "mean_basin_volumes_Å3": {"Sc": 11.2, "Pt": 30.5}}, "structure": {"cell": {"a": 4.596, "c": 22.369}, "sites": [["Sc", "6c", 0, 0, 0.1272], ["Sc", "6c", 0, 0, 0.3777], ["Pt", "3a", 0, 0, 0], ["Pt", "6c", 0, 0, 0.2505]], "relaxed_in": "r²SCAN", "starting_structure": "a calculated one from the Alexandria database"}, "ground_state": {"method": "r²SCAN", "program": "our DFT code", "energy_above_hull_meV_per_atom": 4, "magnetic_order": "none"}, "run_times": {"this_property": ["Our DFT code, r²SCAN single point with Bader charges (7 atoms, 864 k-points): 19 s on 4 vCPUs (AMD EPYC)."]}}